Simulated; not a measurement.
{"formula": "BaPt4Si4", "space_group": "I4/m", "property": "surface energy and work function", "of": {"face": "(1 0 0)", "terminations": ["Ba, with 2 Si at 0.99 Å beneath it as cut", "2 Si, with Pt at 0.40 Å beneath it as cut"]}, "method": {"name": "r²SCAN on a slab", "program": "dft", "known_error": "In our r²SCAN tests, work functions were 0.2 eV too low on average and up to 0.7 (37 faces of 16 crystals), and five elements' mean surface energies within 21% of measurement; compounds' are untested."}, "notes": ["The surface stress is rough: in our test on one face of a metal, it went from 0.8 to 1.9 N/m with the mesh and the thickness.", "The cut breaks 15.3 Ba–Pt (3.28 to 3.78 Å), 10.2 Pt–Si (2.40 to 2.65 Å) and 5.1 Ba–Si (3.46 Å) bonds per nm², for the two new faces together.", "The slab's two sides differ, so its energy and stress are their means, and any pair of numbers is in the order of the terminations.", "The slab is bare and stoichiometric. A learned potential (PET-OMat) chose its cut and starting positions, from which r²SCAN relaxed it, with its middle held. A reconstruction may have been missed, and no other thickness was tried.", "The values leave out spin–orbit coupling."], "values": {"mean_surface_energy_J_per_m2": 1.11, "work_function_eV": [2.57, 4.75], "mean_tensile_surface_stress_averaged_over_directions_N_per_m": 1.8, "outer_atoms_move_out_from_slab_middle_A": [{"Ba": -0.09}, {"Si": {"least": -0.35, "greatest": -0.15}}]}, "structure": {"cell": {"a": 8.508, "c": 4.6}, "sites": [["Ba", "2a", 0, 0, 0], ["Pt", "8h", 0.1871, 0.3375, 0], ["Si", "8h", 0.1203, 0.6114, 0]], "relaxed_in": "r²SCAN", "starting_structure": "a calculated one, made by putting other elements into a structure from the Materials Project or the Crystallography Open Database and relaxing it with the learned potential PET-OMat", "slab": {"atoms": 27, "thickness_A": 12.8, "surface_cell": {"a": 4.6, "b": 8.51, "gamma": 90.0}}}, "ground_state": {"method": "r²SCAN", "program": "dft", "energy_above_hull_meV_per_atom": 5, "magnetic_order": "none"}, "notes_on_the_results": {"notes": ["Another cut of this face gives 1.05 J/m².", "The remaining notes are on the crystal's structure and ground state.", "The crystal's relaxation began in space group I4 with 9 atoms in the primitive cell, and ended within 0.03 Å of the higher symmetry of space group I4/m."]}, "run_times": {"this_property": ["The learned potential PET-OMat, first guess at the structure, which DFT may not use (9 atoms): 9 s on 4 vCPUs (AMD EPYC).", "The learned potential PET-OMat, screening and relaxations of candidate slabs, 3 runs (at most 112 atoms): from 91 s (1 face) to 5.4 min (13 faces) on 16 vCPUs (Intel Xeon), summing to 8.8 min.", "r²SCAN relaxation in a fixed cell, 3 runs (cell with vacuum): from 50 s (36 atoms, 24 k-points, 5 steps) to 2.8 min (54 atoms, 20 k-points, 10 steps) on 16 vCPUs, summing to 5.8 min.", "r²SCAN relaxation in a fixed cell (27 atoms, 40 k-points, cell with vacuum, 11 steps): 9.7 min on 4 vCPUs (Intel Xeon Platinum 8375C).", "r²SCAN single point, 3 runs: from 67 s (9 atoms, 1,200 k-points) to 2.8 min (36 atoms, 48 k-points, cell with vacuum) on 4 vCPUs, summing to 5.9 min.", "r²SCAN single point, 4 runs: from 75 s (18 atoms, 672 k-points) to 2.0 min (54 atoms, 42 k-points, cell with vacuum) on 16 vCPUs, summing to 7.0 min.", "r²SCAN single point (27 atoms, 84 k-points, cell with vacuum): 4 s on one H100 GPU.", "r²SCAN relaxation in a fixed cell (27 atoms, 64 k-points, cell with vacuum, 6 steps): 53 s on 16 vCPUs (AMD EPYC).", "r²SCAN single point, 2 runs: 40 s (9 atoms, 1,584 k-points) and 66 s (27 atoms, 144 k-points, cell with vacuum) on 16 vCPUs (AMD EPYC).", "Together these used 7.5 vCPU-hours and 4 s of an H100.", "These runs were for 5 cuts of its faces together."]}}